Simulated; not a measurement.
{"material": "amorphous Hf₆₂Zr₂₁Al₁₇ oxide", "family": "amorphous high-κ oxides", "design": {"base": "Hf", "second": "Al", "second_percent": 17, "third": "Zr", "third_percent": 21, "fourth": null, "fourth_percent": 0, "nitrogen": 0}, "nominal_atomic_percent": {"Al": 5.83, "Hf": 21.27, "O": 65.69, "Zr": 7.2}, "method": "One cell of this glass, which learned potentials quenched from the melt and DFT then relaxed. One cell's values scatter about the glass's. Springs kept the hot anions from pairing. So fast a quench leaves more disorder than a real glass has, and the composition may really crystallise or unmix. VASP then calculated the cells in r²SCAN+rVV10 at one k-point, without spin. A cell counts as relaxed if no force is over 0.15 eV/Å. A learned potential proposes how the ions follow a strain or a field, and directions in which it slides are pinned. That can leave one cell's modulus a fifth too high. The moduli are Voigt's averages, an upper bound. Neighbours are counted within 1.32 times the cation's usual distance to its three nearest anions, and their means are over the cations. The mean bond length averages each kind of bond's median. The formation energy is from the elements' crystals and molecules, whose runs had their own cutoff and k-meshes, with no correction. The electrons' responses are plain r²SCAN's. The spectrum is of independent electrons on a finer mesh, with the empty bands raised by HSE06's shift. Tauc's line is fitted where α is 30,000 to 200,000 per cm, and no gap is given where it ends well below the cells' lowest transitions. The index is at 633 nm, from ε∞ in a finite field, with that spectrum's dispersion.", "check_against_measurements": {"summary": "Against measurements on dense films and bulk glasses of oxides and oxynitrides, this method's mean error, and its root-mean-square error in a change, were: density 1% low and 5% (45 cases); Young's modulus 18% low and 21% (29 cases); index 1% high and 3% (34 cases); dielectric constant κ 3% low and 37% (76 cases); Tauc gap 13% low and 23% (31 cases, and 1 with no value). Over amorphous materials of all sorts, they were 1% high and 2% for 50 bond lengths, and 1% high and 13% for 53 coordination numbers. No formation energy or thermal conductivity was compared.", "properties": {"density": {"bar": "met", "least_change_taken_as_resolved": "12%"}, "Young's modulus": {"bar": "missed, with an error in a change of 21% (23% among films), against a bar of 11% and 64% for predicting no change", "least_change_taken_as_resolved": "26%"}, "refractive index": {"bar": "missed, with an error in a change of 4.1% among films, against a bar of 3.5% and 19% for predicting no change", "least_change_taken_as_resolved": "7%"}, "dielectric constant κ": {"bar": "missed, with an error in a change of 37% (45% among films), against a bar of 15% and 90% for predicting no change", "least_change_taken_as_resolved": "57%"}, "Tauc gap": {"bar": "missed, with an error in a change of 23%, against a bar of 9% and 39% for predicting no change", "least_change_taken_as_resolved": "26%"}, "mean bond length": {"bar": "missed, with an error in a change of 2.7% among films, against a bar of 2% and 22% for predicting no change", "least_change_taken_as_resolved": "4%"}, "mean coordination number": {"bar": "missed, with an error in a change of 13% (15% among films), against a bar of 10% and 69% for predicting no change", "least_change_taken_as_resolved": "17%"}}}, "atoms_in_the_cell": {"Al": 6, "Hf": 21, "O": 65, "Zr": 7}, "density_g_per_cm3": 8.107, "youngs_modulus_gpa": 158.392, "mean_coordination": 6.382, "mean_bond_length_angstrom": 2.082, "formation_energy_ev_per_atom": -3.647, "static_dielectric_constant": 21.855, "refractive_index": 2.098, "tauc_gap_ev": 5.302, "bulk_modulus_gpa": 155.838, "shear_modulus_gpa": 59.519, "electronic_dielectric_constant": 4.274, "hse06_gap_between_levels_at_gamma_ev": 5.054, "failures": [], "structure_from_the_learned_potential": {"cubic_cell_side_angstrom": 10.521, "positions_angstrom": {"Al": [[9.577, 2.749, 9.845], [4.005, 2.226, 9.687], [5.701, 7.474, 8.626], [8.746, 5.12, 8.828], [5.448, 0.471, 6.153], [5.927, 8.355, 5.765]], "Hf": [[2.847, 9.111, 5.548], [8.304, 3.281, 3.773], [8.56, 2.67, 6.938], [3.234, 5.98, 6.616], [7.913, 6.224, 6.146], [2.869, 10.432, 2.531], [8.468, 0.494, 2.108], [5.259, 10.177, 10.426], [0.936, 3.132, 1.727], [2.495, 8.286, 9.922], [5.58, 3.469, 6.846], [0.581, 0.223, 0.098], [2.18, 0.615, 7.872], [9.804, 8.197, 3.677], [2.633, 6.794, 2.843], [0.499, 6.081, 0.507], [7.329, 5.454, 0.88], [0.262, 0.975, 5.046], [5.399, 5.599, 3.906], [7.954, 10.452, 7.876], [3.268, 2.543, 4.58]], "O": [[6.91, 4.601, 2.794], [4.527, 6.186, 8.256], [5.461, 4.722, 0.763], [6.695, 7.309, 4.507], [1.428, 2.996, 3.768], [4.295, 7.763, 6.114], [9.346, 7.893, 5.7], [2.719, 6.572, 0.584], [0.242, 9.85, 3.727], [7.248, 3.04, 5.443], [2.917, 2.424, 8.304], [7.537, 7.323, 1.749], [3.374, 5.953, 4.477], [0.87, 6.844, 4.127], [9.344, 1.482, 3.608], [4.403, 3.89, 3.423], [4.515, 9.561, 1.656], [9.225, 0.729, 6.427], [10.388, 7.347, 1.859], [0.875, 7.179, 9.358], [5.434, 1.656, 0.17], [1.947, 7.597, 6.795], [1.613, 1.197, 1.551], [6.47, 1.543, 7.386], [5.903, 5.255, 5.802], [2.472, 0.541, 4.456], [1.286, 9.606, 8.942], [6.709, 9.811, 6.413], [0.368, 4.079, 0.028], [6.929, 9.833, 1.169], [9.887, 3.745, 8.246], [7.117, 2.016, 2.441], [4.43, 8.481, 9.432], [4.03, 1.575, 2.753], [8.908, 5.316, 4.617], [1.62, 1.978, 6.309], [1.316, 4.969, 6.126], [1.525, 5.109, 2.271], [8.543, 1.603, 8.85], [9.472, 9.756, 0.742], [1.081, 9.934, 6.393], [6.67, 6.762, 9.905], [4.938, 1.954, 5.461], [9.184, 9.005, 8.632], [8.215, 4.016, 10.236], [6.699, 7.479, 7.186], [2.719, 8.654, 3.57], [9.804, 3.993, 2.591], [8.098, 9.429, 3.355], [4.78, 7.033, 2.609], [4.988, 3.582, 8.824], [9.891, 3.081, 5.451], [3.834, 10.402, 6.835], [7.562, 4.512, 7.544], [2.378, 5.068, 8.511], [3.664, 3.948, 6.224], [9.074, 6.323, 10.271], [9.783, 1.793, 0.867], [1.884, 9.291, 0.968], [5.202, 9.599, 4.509], [3.28, 3.315, 0.424], [9.355, 6.317, 7.63], [3.486, 0.441, 9.645], [0.655, 1.614, 9.142], [6.763, 9.384, 9.246]], "Zr": [[8.162, 8.326, 10.498], [6.146, 8.677, 2.833], [1.374, 3.605, 7.63], [0.03, 8.013, 7.445], [5.321, 2.894, 1.86], [3.961, 5.027, 9.889], [0.395, 4.882, 4.307]]}}, "structure_relaxed_by_dft": {"cubic_cell_side_angstrom": 10.461, "positions_angstrom": {"Al": [[9.458, 2.729, 9.745], [4.179, 2.215, 9.574], [5.772, 7.498, 8.679], [8.652, 5.103, 8.768], [5.398, 0.431, 6.028], [5.86, 8.28, 5.721]], "Hf": [[2.828, 9.01, 5.451], [8.2, 3.359, 3.763], [8.494, 2.665, 6.891], [3.227, 5.915, 6.684], [7.809, 6.19, 6.088], [2.831, 10.417, 2.449], [8.55, 0.383, 2.253], [5.302, 10.116, 10.37], [0.476, 3.026, 1.908], [2.481, 8.176, 9.818], [5.511, 3.424, 6.776], [0.587, 0.225, 0.048], [2.219, 0.588, 7.777], [9.541, 8.023, 3.532], [2.332, 6.786, 2.777], [0.593, 5.893, 0.449], [7.614, 5.329, 1.138], [0.268, 1.049, 4.962], [5.135, 5.617, 3.953], [7.909, 10.355, 7.728], [3.232, 2.562, 4.474]], "O": [[6.743, 4.623, 2.998], [4.582, 6.215, 8.262], [5.705, 4.694, 0.825], [6.616, 7.24, 4.467], [1.316, 3.016, 3.861], [4.258, 7.573, 5.904], [9.218, 7.878, 5.626], [2.708, 6.488, 0.605], [10.284, 9.885, 3.525], [7.148, 3.03, 5.405], [3.114, 2.36, 8.158], [7.931, 7.279, 1.968], [3.036, 5.858, 4.444], [0.706, 6.874, 4.226], [9.61, 1.835, 3.272], [4.267, 3.905, 3.319], [4.532, 9.573, 1.672], [9.129, 0.743, 6.248], [0.312, 7.294, 1.862], [0.886, 7.069, 9.245], [5.584, 1.625, 0.152], [2.009, 7.59, 6.844], [1.528, 1.273, 1.529], [6.432, 1.486, 7.309], [5.78, 5.245, 5.814], [2.335, 0.58, 4.363], [1.316, 9.541, 8.847], [6.686, 9.74, 6.259], [0.441, 3.869, 0.004], [6.98, 9.652, 1.132], [9.806, 3.737, 8.184], [7.128, 1.939, 2.549], [4.425, 8.421, 9.447], [4.022, 1.562, 2.739], [8.906, 5.33, 4.585], [1.506, 1.994, 6.363], [1.227, 4.993, 6.398], [1.328, 4.946, 2.303], [8.542, 1.543, 8.708], [9.518, 9.605, 0.846], [1.06, 9.85, 6.262], [6.72, 6.79, 10.017], [4.843, 1.924, 5.414], [9.198, 8.998, 8.598], [8.15, 3.986, 10.113], [6.64, 7.46, 7.154], [2.548, 8.652, 3.486], [9.218, 4.253, 2.145], [7.828, 9.445, 3.502], [4.636, 7.028, 2.62], [5.127, 3.602, 8.764], [9.756, 3.111, 5.36], [3.831, 10.258, 6.756], [7.508, 4.493, 7.454], [2.52, 4.988, 8.617], [3.599, 3.943, 6.127], [9.126, 6.248, 10.267], [9.606, 1.692, 0.737], [1.94, 9.308, 0.876], [5.03, 9.537, 4.492], [3.587, 3.309, 0.402], [9.213, 6.339, 7.607], [3.56, 0.463, 9.577], [0.76, 1.633, 9.026], [6.738, 9.278, 9.115]], "Zr": [[8.205, 8.268, 10.409], [6.053, 8.624, 2.822], [1.438, 3.516, 7.89], [0.038, 7.962, 7.347], [5.345, 2.874, 1.848], [4.212, 5.043, 9.944], [0.489, 4.897, 4.586]]}}, "run_times": ["melt and quench on the learned potential PET-MAD-S 1.6 (with VASP's single points, to correct its pressure), 6 runs (97 to 99 atoms): 5,259 to 10,462 s each on 4 vCPUs (AMD EPYC).", "r²SCAN+rVV10 relaxation in VASP, 6 runs (97 to 99 atoms): 235 to 561 s each on 16 vCPUs (AMD EPYC, Intel Xeon).", "r²SCAN response to a field in VASP, 4 runs (99 atoms): 1,189 to 1,551 s each on 16 vCPUs (AMD EPYC, Intel Xeon).", "r²SCAN+rVV10 force constants in VASP, 4 runs (99 atoms): 326 to 1,292 s each on 16 vCPUs (AMD EPYC, Intel Xeon).", "r²SCAN+rVV10 elastic constants in VASP, 6 runs (97 to 99 atoms): 775 to 1,375 s each on 16 vCPUs (AMD EPYC, Intel Xeon).", "HSE06 levels in VASP, 4 runs (99 atoms): 188 to 300 s each on 16 vCPUs (AMD EPYC, Intel Xeon).", "r²SCAN optical spectrum in VASP, 4 runs (99 atoms): 513 to 1,183 s each on 16 vCPUs (AMD EPYC, Intel Xeon)."]}